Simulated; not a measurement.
{"title": "Zn(C₂H₅)₂(g) + H* → ZnC₂H₅* + C₂H₆(g), at a surface P atom on H-covered In₀.₅Ga₀.₅P(001)-2×2", "sort": "exchange with a surface group", "process": "epitaxy on In₀.₅Ga₀.₅P from the vapour, or its doping, pretreatment or contamination", "equation": "Zn(C₂H₅)₂(g) + H* → ZnC₂H₅* + C₂H₆(g)", "surface": "H-covered In₀.₅Ga₀.₅P(001)-2×2: rows of P dimers. One atom of each dimer bears H. The site is a surface P atom. In the equation, * marks a group on the surface.", "molecules": ["diethylzinc"], "series": [{"series": "exchange with a surface group, as the crystal changes (reaction: Zn(C₂H₅)₂(g) + H* → ZnC₂H₅* + C₂H₆(g); face: (001)-2×2; cover of the other sites: H; at a surface P atom)", "what_changes": "the crystal", "here": "In₀.₅Ga₀.₅P"}, {"series": "exchange with a surface group, as the reaction changes (crystal: In₀.₅Ga₀.₅P; face: (001)-2×2; cover of the other sites: H; at a surface P atom)", "what_changes": "the reaction", "here": "Zn(C₂H₅)₂(g) + H* → ZnC₂H₅* + C₂H₆(g)"}], "method": {"slab": "The slab has 7 atomic layers, and was built at the weighted mean of the r²SCAN+rVV10 lattice constants of GaP and InP. Its atoms are in one fixed random arrangement, apart from the site's, and other arrangements would give other values. Its lowest two layers are held, as is the underside's ending of H on three dangling bonds in four. The top's reconstruction and cover were chosen, and weren't tested against others. For this record DFT relaxed all but the 28 held atoms of the slab's 72 (Ga₁₂In₁₂P₃₂H₁₆), in a periodic cell of 11.32 by 11.32 Å at 90° (1.28 nm²) that is 27.5 Å high. Any DFT that went into making the slab beforehand, as for its lattice constants, was done in our DFT code, another plane-wave PAW code.", "dft": "Plane-wave PAW DFT in VASP 6.6.1, with a cutoff of 500 eV, a 2×2 mesh of k-points shifted from Γ by 0.5 and 0.5 of a step, Gaussian smearing of 0.02 eV and a dipole correction. Each gas is one molecule in a box, at the same cutoff. The PAW datasets are VASP's C_GW_new, Ga_d, H_GW, In_d, P_h and Zn_GW, whose projectors are applied in real space on slabs. Structures were converged on r²SCAN+rVV10's own forces, to 0.03 eV/Å unless a doubt says otherwise, by our optimiser, in which a learned potential only chooses the next point. Each energy is then a single point from a fresh start, with its total moment held at a whole number. Where a closed shell on a slab had orbitals that polarise easily, or a narrow gap, a start with opposed moments was tried too, and a triplet if that won, if the gap was narrow or, in r²SCAN+rVV10, if one atom had filled and empty levels close together. A molecule with a small gap was tried at other total moments. Other methods began from r²SCAN+rVV10's moments, and on a slab kept an open shell's total. The lowest state is given, and that search can miss a lower one. The values in HSE06-D3(BJ), rev-vdW-DF2 and RPBE are such single points on r²SCAN+rVV10's structures, and not those methods' own minima or saddles. RPBE has no dispersion term, so can put a state that dispersion binds, as it does a large adsorbed molecule, far too high. Short launches in RPBE start each run, seed its spins, and print the charges of r²SCAN+rVV10's orbitals, which they then hold still. Their energies and forces, of which VASP can warn, aren't used.", "search": "Paths were searched with the potential PET-MAD (PET-MAD-S 1.6, learned from r²SCAN without spin), with D3(BJ) added. From 1 choice of reacting atoms it relaxed 169 poses with the bonds half made, tried to climb from 23 of them to saddles, and drove the bonds from 10 other starts, and found 17 paths, repeats included. 5 of the lowest paths were then tried in DFT. The record gives one that runs downhill from the gas if there is one, and otherwise the lowest, preferring those without side reactions. Each saddle has a negative curvature in DFT, and was followed down on both sides. A lower path, or another reaction altogether, may exist. Any barrier between the gas and the path's start wasn't searched for in DFT.", "zero_point_terms": "They are harmonic, from the vibrations of 20 atoms at and around the reacting bonds, with all the others held. Each is for r²SCAN+rVV10's own states, and needn't suit a method whose value is between others. DFT's are from central differences of 0.03 Å, which soften the turning of an X–H, so that a free H₂'s or HF's reads up to about 200i cm⁻¹. "}, "known_errors": ["This sort of step hasn't been checked against measurements. Where 17 of our saddles' energies from the gas were set against experiments, mostly for small molecules on silicon and metals, r²SCAN+rVV10 was off by 0.38 eV on average (70% of their mean size), and too low in 16. On the same structures the error was 0.30 eV (55%) in rev-vdW-DF2, 0.28 eV (51%) in RPBE. These checks, and any counts of repeated searches, are from calculations in our DFT code, another code. On our DFT code's structures for 81 cases, VASP's barriers and energies differed from that code's by a mean 0.016 eV in r²SCAN+rVV10 (1.4% of their mean size), by 0.009 eV or less in HSE06-D3(BJ) and RPBE (under 1%), and by 0.031 eV in rev-vdW-DF2 (3%). In the 38 quickest of 64 cases that were repeated whole, r²SCAN+rVV10's values differed by a median 0.013 eV (1%). But three of those searches ended with another path or site, and had values up to fourfold, or 1.5 eV, apart.", "In 94 random steps of this kind, a second search with two to four times the tries found a path more than 0.1 eV lower, or one with no barrier, in 6, where barriers averaged 1.0 eV. Six slower ones hadn't ended, and neither search can find a mechanism that wasn't among its routes.", "In our DFT code, a finer k-mesh moved barriers and reaction energies by under 0.01 eV on average (under 1%), and by 0.17 eV at most.", "Energies are electronic ones, extrapolated to no smearing, with no zero-point, thermal or entropy terms and no spin–orbit coupling. They hold for this slab and coverage, and the slab's size wasn't varied for this case."], "reacting_bonds": {"site_and_mechanism": "the molecule's C atom bonds to the surface group's H atom, and the rest of the molecule stays on the surface", "bonds_to_form": ["C74–H71"], "bonds_to_break": ["Zn73–C74", "P4–H71"], "pairs_that_the_search_drew_together": ["Zn73–P4"]}, "outcome": "One saddle was found on the path.", "values": [{"quantity": "barrier", "definition": "The energy of the saddle less that of the path's start.", "eV": {"r²SCAN+rVV10": 0.73, "HSE06-D3(BJ)": 0.76, "rev-vdW-DF2": 0.75, "RPBE": 0.66}, "agreement": "The slab's 3 methods with dispersion span 0.03 eV, or 4% of r²SCAN+rVV10's value.", "zero_point_term_to_add_eV": {"r²SCAN+rVV10": -0.08}}, {"quantity": "saddle's energy from the gas", "definition": "The energy of the saddle less that of the reactants apart. It's negative where the saddle lies below the gas's level.", "eV": {"r²SCAN+rVV10": -0.04, "HSE06-D3(BJ)": -0.13, "rev-vdW-DF2": 0.12, "RPBE": 1.05}, "agreement": "The slab's 3 methods with dispersion disagree on the sign, and span 0.25 eV. RPBE, without dispersion, has the opposite sign to r²SCAN+rVV10.", "zero_point_term_to_add_eV": {"r²SCAN+rVV10": -0.07}}, {"quantity": "reverse barrier", "definition": "The energy of the saddle less that of the path's end.", "eV": {"r²SCAN+rVV10": 1.42, "HSE06-D3(BJ)": 1.45, "rev-vdW-DF2": 1.43, "RPBE": 1.6}, "agreement": "The slab's 3 methods with dispersion span 0.03 eV, or 2% of r²SCAN+rVV10's value.", "zero_point_term_to_add_eV": {"r²SCAN+rVV10": -0.15}}, {"quantity": "largest rise", "definition": "Each method's own largest rise from one state to a later one, between the reactants and the products, among the states that it calculated. In r²SCAN+rVV10 it's from the path's start to the saddle.", "eV": {"r²SCAN+rVV10": 0.73, "HSE06-D3(BJ)": 0.76, "rev-vdW-DF2": 0.75, "RPBE": 1.05}, "agreement": "The slab's 3 methods with dispersion span 0.03 eV, or 4% of r²SCAN+rVV10's value.", "zero_point_term_to_add_eV": {"r²SCAN+rVV10": -0.08}}, {"quantity": "adsorption energy", "definition": "The energy of the path's start less that of the reactants apart. It's negative where the gas binds, before it reacts. Only places near the reacting sites were searched.", "eV": {"r²SCAN+rVV10": -0.77, "HSE06-D3(BJ)": -0.89, "rev-vdW-DF2": -0.63, "RPBE": 0.39}, "agreement": "The slab's 3 methods with dispersion agree on the sign, and span 0.26 eV, or 34% of r²SCAN+rVV10's value. RPBE, without dispersion, has the opposite sign to r²SCAN+rVV10.", "zero_point_term_to_add_eV": {"r²SCAN+rVV10": 0.0}}, {"quantity": "reaction energy", "definition": "The energy of the products apart less that of the reactants apart. It's negative where the step releases energy. The surface after was relaxed from this path's end, and may not be in its lowest form.", "eV": {"r²SCAN+rVV10": -1.17, "HSE06-D3(BJ)": -1.3, "rev-vdW-DF2": -1.1, "RPBE": -0.76}, "agreement": "The slab's 3 methods with dispersion agree on the sign, and span 0.20 eV, or 17% of r²SCAN+rVV10's value. RPBE, without dispersion, has the same sign as r²SCAN+rVV10.", "zero_point_term_to_add_eV": {"r²SCAN+rVV10": 0.07}}, {"quantity": "reaction energy to the lowest product found", "definition": "The same equation's energy, to the lowest product of a separate search over sites and conformers, which a learned potential proposed and DFT relaxed. No path to that product was calculated. This case's series take this value. In it P4 is bonded to P5, Zn73, Ga12 and In14; Zn73 is bonded to C81 and P4.", "eV": {"r²SCAN+rVV10": -1.42, "HSE06-D3(BJ)": -1.54, "rev-vdW-DF2": -1.32, "RPBE": -1.0}, "agreement": "The slab's 3 methods with dispersion agree on the sign, and span 0.22 eV, or 15% of r²SCAN+rVV10's value. RPBE, without dispersion, has the same sign as r²SCAN+rVV10."}, {"quantity": "reaction energy before anything leaves", "definition": "The energy of the path's end less that of the reactants apart.", "eV": {"r²SCAN+rVV10": -1.45, "HSE06-D3(BJ)": -1.58, "rev-vdW-DF2": -1.31, "RPBE": -0.55}, "agreement": "The slab's 3 methods with dispersion agree on the sign, and span 0.27 eV, or 19% of r²SCAN+rVV10's value. RPBE, without dispersion, has the same sign as r²SCAN+rVV10.", "zero_point_term_to_add_eV": {"r²SCAN+rVV10": 0.08}}, {"quantity": "desorption energy of what leaves", "definition": "The energy of the products apart less that of the path's end. It includes the surface's relaxation afterwards, and no barrier to it was searched for.", "eV": {"r²SCAN+rVV10": 0.28, "HSE06-D3(BJ)": 0.28, "rev-vdW-DF2": 0.21, "RPBE": -0.21}, "agreement": "The slab's 3 methods with dispersion agree on the sign, and span 0.07 eV, or 25% of r²SCAN+rVV10's value. RPBE, without dispersion, has the opposite sign to r²SCAN+rVV10.", "zero_point_term_to_add_eV": {"r²SCAN+rVV10": -0.01}}], "rate_constants": {"about": "log₁₀ of rates in s⁻¹ over one saddle at one site, by harmonic transition-state theory. Each takes its method's energies, and r²SCAN+rVV10's quantum vibrations of the atoms that the zero-point terms cover, with those under 50 cm⁻¹ raised to that. The spread is that of the methods with dispersion. It isn't the whole error, since tunnelling, other paths, anharmonic motion and the other atoms' entropy are left out. None is given where a barrier is too low for the theory, or from a molecule that the method binds by under 3kT. They haven't been checked against measurements, and aren't rates of growth or etching.", "tables": [{"of": "From the gas over the saddle. It's for a free site and an ideal gas at 1 Torr, and holds while adsorbed molecules mostly desorb again. None is given where they would mostly fill the site.", "rates": [{"celsius": 400, "log10_per_second": {"r²SCAN+rVV10": 1.5, "HSE06-D3(BJ)": 2.2, "rev-vdW-DF2": 0.3, "RPBE": -6.6}, "spread_in_decades": 1.9}, {"celsius": 550, "log10_per_second": {"r²SCAN+rVV10": 1.5, "HSE06-D3(BJ)": 2.1, "rev-vdW-DF2": 0.6, "RPBE": -5.1}, "spread_in_decades": 1.5}, {"celsius": 700, "log10_per_second": {"r²SCAN+rVV10": 1.6, "HSE06-D3(BJ)": 2.1, "rev-vdW-DF2": 0.8, "RPBE": -4.0}, "spread_in_decades": 1.3}]}, {"of": "From the path's start over the saddle. The molecule can desorb instead, so this doesn't rank gases by how readily they react.", "rates": [{"celsius": 400, "log10_per_second": {"r²SCAN+rVV10": 7.6, "HSE06-D3(BJ)": 7.4, "rev-vdW-DF2": 7.5, "RPBE": null}, "spread_in_decades": 0.2}, {"celsius": 550, "log10_per_second": {"r²SCAN+rVV10": 8.5, "HSE06-D3(BJ)": 8.3, "rev-vdW-DF2": 8.4, "RPBE": null}, "spread_in_decades": 0.2}, {"celsius": 700, "log10_per_second": {"r²SCAN+rVV10": 9.2, "HSE06-D3(BJ)": 9.0, "rev-vdW-DF2": 9.1, "RPBE": null}, "spread_in_decades": 0.2}]}, {"of": "Backwards from the path's end over the saddle. The molecule can desorb instead, so this doesn't rank gases by how readily they react.", "rates": [{"celsius": 400, "log10_per_second": {"r²SCAN+rVV10": 1.5, "HSE06-D3(BJ)": 1.3, "rev-vdW-DF2": 1.5, "RPBE": null}, "spread_in_decades": 0.2}, {"celsius": 550, "log10_per_second": {"r²SCAN+rVV10": 3.3, "HSE06-D3(BJ)": 3.1, "rev-vdW-DF2": null, "RPBE": null}}, {"celsius": 700, "log10_per_second": {"r²SCAN+rVV10": 4.5, "HSE06-D3(BJ)": 4.3, "rev-vdW-DF2": null, "RPBE": null}}]}]}, "notes": ["HSE06-D3(BJ)'s exact exchange is on VASP's coarser grid (PRECFOCK = Fast). "], "states": {"about": "All of these are r²SCAN+rVV10's, unless a key names another method. An atom's number is its place in the cell, and a bonded neighbour is any atom within about 1.3 times the sum of the covalent radii, which at a saddle can be a mere contact. Energies count from the surface before the step, with any arriving gas far away. An imaginary wavenumber is from DFT's curvature along a direction that the optimiser's model gave, so its size is roughly a lower limit. Stiff vibrations are the harmonic ones above 1300 cm⁻¹, of the atoms around the reacting bonds alone. A slab's gap and edges are those of the whole thin slab at its k-points, surface states and underside included, so they aren't the material's own. Those points omit Γ, so they can overstate even the slab's gap, and serve only to compare states. Where a molecule has no bound empty level, its LUMO is a state of its box. The dipole is the whole cell's, and is positive where its positive end is on top. Bader's charges are left out where their basins were doubtful, and on a slab with covalent bonds between like atoms, where their signs can mislead. Hirshfeld's are on another scale, and are usually several times smaller. ", "in_order": [{"state": "the surface before the step", "is": "a minimum", "lengths_Å": {"P4–H71": 1.41}, "stiff_vibrations_per_cm": [2397], "bonded_neighbours_Å": {"P4": "H71 1.41, P5 2.23, Ga12 2.43, In14 2.59", "H71": "P4 1.41"}, "hirshfeld_charges_e": {"P4": -0.01, "H71": 0.0}, "gap_eV": {"r²SCAN+rVV10": 1.74, "HSE06-D3(BJ)": 2.24}, "band_edges_from_the_vacuum_eV": {"r²SCAN+rVV10": {"highest_filled": -5.09, "lowest_empty": -3.35}, "HSE06-D3(BJ)": {"highest_filled": -5.36, "lowest_empty": -3.12}}, "dipole_e_Å": -0.21}, {"state": "the arriving gas", "is": "a molecule of ZnC₄H₁₀", "lengths_Å": {"Zn73–C74": 1.93}, "bonded_neighbours_Å": {"Zn73": "C74 1.93, C81 1.93", "C74": "H79 1.10, H80 1.10, C75 1.53, Zn73 1.93"}, "hirshfeld_charges_e": {"Zn73": 0.42, "C74": -0.2}, "homo_lumo_gap_eV": {"r²SCAN+rVV10": 5.1, "HSE06-D3(BJ)": 5.47}}, {"state": "the path's start", "is": "a minimum", "energy_eV": -0.77, "lengths_Å": {"C74–H71": 3.41, "Zn73–C74": 1.95, "P4–H71": 1.41, "Zn73–P4": 4.16}, "bonded_neighbours_Å": {"P4": "H71 1.41, P5 2.22, Ga12 2.43, In14 2.58", "H71": "P4 1.41", "Zn73": "C74 1.95, C81 1.96, P5 2.63", "C74": "H80 1.10, H79 1.10, C75 1.53, Zn73 1.95"}, "hirshfeld_charges_e": {"P4": 0.0, "H71": 0.01, "Zn73": 0.33, "C74": -0.21}, "gap_eV": {"r²SCAN+rVV10": 1.76, "HSE06-D3(BJ)": 2.26}, "dipole_e_Å": -0.33, "other_bonds_since_the_reactants": "P5–Zn73 formed"}, {"state": "the saddle", "is": "a saddle", "energy_eV": -0.04, "lengths_Å": {"C74–H71": 1.54, "Zn73–C74": 2.11, "P4–H71": 1.64, "Zn73–P4": 3.23}, "angles_deg": {"Zn73–C74–H71": 70, "P4–H71–C74": 173}, "imaginary_wavenumber_per_cm": 923, "bonded_neighbours_Å": {"P4": "H71 1.64, P5 2.23, Ga12 2.40, In14 2.56", "H71": "P4 1.64", "Zn73": "C81 1.97, C74 2.11, P5 2.45", "C74": "H79 1.10, H80 1.11, C75 1.53, Zn73 2.11"}, "hirshfeld_charges_e": {"P4": -0.08, "H71": 0.0, "Zn73": 0.36, "C74": -0.16}, "gap_eV": {"r²SCAN+rVV10": 1.73, "HSE06-D3(BJ)": 2.23}, "dipole_e_Å": -0.09, "other_bonds_since_the_reactants": "P5–Zn73 formed"}, {"state": "the path's end", "is": "a minimum", "energy_eV": -1.45, "lengths_Å": {"C74–H71": 1.09, "Zn73–C74": 3.1, "P4–H71": 3.37, "Zn73–P4": 3.54}, "bonded_neighbours_Å": {"P4": "P5 2.24, Ga12 2.40, In14 2.55", "H71": "C74 1.09", "Zn73": "C81 1.93, P5 2.25", "C74": "H79 1.09, H71 1.09, H80 1.10, C75 1.52"}, "hirshfeld_charges_e": {"P4": -0.16, "H71": 0.01, "Zn73": 0.38, "C74": -0.12}, "gap_eV": {"r²SCAN+rVV10": 1.7, "HSE06-D3(BJ)": 2.18}, "dipole_e_Å": 0.03, "other_bonds_since_the_reactants": "P5–Zn73 formed"}, {"state": "the surface after the step", "is": "a minimum", "lengths_Å": {"Zn73–P4": 3.54}, "bonded_neighbours_Å": {"P4": "P5 2.24, Ga12 2.40, In14 2.55", "Zn73": "C81 1.93, P5 2.24"}, "hirshfeld_charges_e": {"P4": -0.18, "Zn73": 0.38}, "gap_eV": {"r²SCAN+rVV10": 1.69, "HSE06-D3(BJ)": 2.18}, "band_edges_from_the_vacuum_eV": {"r²SCAN+rVV10": {"highest_filled": -4.84, "lowest_empty": -3.15}, "HSE06-D3(BJ)": {"highest_filled": -5.09, "lowest_empty": -2.92}}, "dipole_e_Å": -0.06, "other_bonds_since_the_reactants": "P5–Zn73 formed"}, {"state": "the leaving gas", "is": "a molecule of C₂H₆", "lengths_Å": {"C74–H71": 1.09}, "bonded_neighbours_Å": {"H71": "C74 1.09", "C74": "H79 1.09, H71 1.09, H80 1.09, C75 1.52"}, "hirshfeld_charges_e": {"H71": 0.04, "C74": -0.11}, "homo_lumo_gap_eV": {"r²SCAN+rVV10": 8.33, "HSE06-D3(BJ)": 8.74}}]}, "structures": {"about": "Positions in Å of the reacting groups and the atoms that hold them, with the vacuum along +z. The slab is periodic in its plane, so two bonded atoms may be printed a cell apart. The minima and saddles are r²SCAN+rVV10's.", "the path's start": "P4 6.35 4.92 15.06; P5 4.83 6.53 15.21; Ga12 5.46 2.96 13.93; In14 8.49 5.98 14.08; H71 6.53 4.58 16.42; Zn73 4.74 7.93 17.43; C74 6.36 7.38 18.36; C75 6.12 6.10 19.17; H76 7.04 5.72 19.64; H77 5.39 6.26 19.97; H78 5.73 5.28 18.55; H79 7.17 7.21 17.63; H80 6.72 8.17 19.02; C81 2.99 8.71 17.01; C82 1.86 7.69 17.22; H83 0.86 8.09 17.02; H84 1.99 6.81 16.58; H85 1.84 7.32 18.25; H86 2.82 9.60 17.62; H87 2.98 9.05 15.96", "the saddle": "P4 6.36 4.89 15.19; P5 4.86 6.53 15.11; Ga12 5.50 3.01 13.97; In14 8.42 5.94 14.11; H71 6.11 4.99 16.81; Zn73 4.36 6.04 17.46; C74 6.06 5.14 18.35; C75 6.04 3.66 18.69; H76 6.65 3.43 19.57; H77 5.02 3.31 18.89; H78 6.42 3.06 17.85; H79 7.08 5.53 18.23; H80 5.67 5.71 19.21; C81 2.56 6.49 18.12; C82 1.68 7.16 17.08; H83 0.72 7.52 17.49; H84 2.18 8.02 16.62; H85 1.42 6.48 16.26; H86 2.07 5.60 18.53; H87 2.71 7.16 18.98", "the path's end": "P4 6.37 4.84 15.43; P5 4.91 6.49 15.02; Ga12 5.54 3.08 14.02; In14 8.32 5.88 14.15; H71 6.75 7.53 17.42; Zn73 3.77 6.70 16.94; C74 6.32 7.69 18.41; C75 6.08 6.36 19.12; H76 5.63 6.50 20.10; H77 5.43 5.69 18.55; H78 7.02 5.82 19.24; H79 7.00 8.32 18.97; H80 5.39 8.26 18.29; C81 2.42 6.76 18.32; C82 1.02 7.04 17.76; H83 0.25 7.03 18.54; H84 0.96 8.01 17.27; H85 0.72 6.29 17.01; H86 2.44 5.80 18.84; H87 2.70 7.52 19.06"}, "run_times": ["relaxations with the learned potential PET-MAD and D3(BJ) (72 atoms): 27 s on 8 vCPUs (Intel Xeon).", "search for the step's paths with the learned potential PET-MAD and D3(BJ), 2 runs (87 atoms): 1,231 to 2,548 s each on 16 vCPUs (AMD EPYC, Intel Xeon).", "r²SCAN+rVV10 relaxation in VASP, with the learned potential PET-MAD choosing the steps, 15 runs (72 to 87 atoms): 748 to 3,514 s each on 32 vCPUs (AMD EPYC, Intel Xeon).", "r²SCAN+rVV10 single point in VASP, after a rough start in RPBE, 21 runs (72 to 87 atoms): 401 to 1,120 s each on 32 vCPUs (AMD EPYC, Intel Xeon).", "r²SCAN+rVV10 relaxation of a molecule in VASP, with the learned potential PET-MAD choosing the steps, 4 runs (8 to 15 atoms): 87 to 4,083 s each on 8 vCPUs (AMD EPYC).", "r²SCAN+rVV10 single point of a molecule in VASP, after a rough start in RPBE, 3 runs (8 to 15 atoms): 118 to 162 s each on 8 vCPUs (AMD EPYC).", "r²SCAN+rVV10 search for saddles and their ends in VASP, with the learned potential PET-MAD choosing the steps, 2 runs (87 atoms): 14,752 to 16,518 s each on 32 vCPUs (AMD EPYC).", "rev-vdW-DF2 single point of a molecule in VASP, after a rough start in RPBE, 3 runs (8 to 15 atoms): 40 to 94 s each on 8 vCPUs (AMD EPYC).", "RPBE single point of a molecule in VASP, after a rough start in RPBE, 3 runs (8 to 15 atoms): 22 to 50 s each on 8 vCPUs (AMD EPYC, Intel Xeon).", "HSE06-D3(BJ) single point of a molecule in VASP, after a rough start in RPBE, 3 runs (8 to 15 atoms): 32 to 84 s each on 8 vCPUs (AMD EPYC).", "rev-vdW-DF2 single point in VASP, after a rough start in RPBE, 10 runs (72 to 87 atoms): 235 to 483 s each on 32 vCPUs (AMD EPYC, Intel Xeon).", "RPBE single point in VASP, after a rough start in RPBE, 10 runs (72 to 87 atoms): 242 to 523 s each on 32 vCPUs (AMD EPYC, Intel Xeon).", "HSE06-D3(BJ) single point in VASP, after a rough start in RPBE, 10 runs (72 to 87 atoms): 1,380 to 3,269 s each on 32 vCPUs (AMD EPYC, Intel Xeon).", "r²SCAN+rVV10 force constants by finite differences in VASP, 10 runs (72 to 87 atoms): 4,124 to 26,639 s each on 32 vCPUs (AMD EPYC, Intel Xeon).", "r²SCAN+rVV10 force constants by finite differences in VASP, 4 runs (8 to 15 atoms): 1,095 to 7,925 s each on 8 vCPUs (AMD EPYC, Intel Xeon).", "search for the lowest product with the learned potential PET-MAD and D3(BJ), 2 runs (87 atoms): 348 to 356 s each on 16 vCPUs (AMD EPYC)."]}